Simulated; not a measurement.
{"material": "amorphous Hf₅₆Al₄₄ oxide", "family": "amorphous high-κ oxides", "design": {"base": "Al", "second": "Hf", "second_percent": 56, "third": null, "third_percent": 0, "fourth": null, "fourth_percent": 0, "nitrogen": 0}, "nominal_atomic_percent": {"Al": 15.83, "Hf": 20.14, "O": 64.03}, "method": "One cell of this glass, which learned potentials quenched from the melt and DFT then relaxed. One cell's values scatter about the glass's. Springs kept the hot anions from pairing. So fast a quench leaves more disorder than a real glass has, and the composition may really crystallise or unmix. VASP then calculated the cells in r²SCAN+rVV10 at one k-point, without spin. A cell counts as relaxed if no force is over 0.15 eV/Å. A learned potential proposes how the ions follow a strain or a field, and directions in which it slides are pinned. That can leave one cell's modulus a fifth too high. The moduli are Voigt's averages, an upper bound. Neighbours are counted within 1.32 times the cation's usual distance to its three nearest anions, and their means are over the cations. The mean bond length averages each kind of bond's median. The formation energy is from the elements' crystals and molecules, whose runs had their own cutoff and k-meshes, with no correction. The electrons' responses are plain r²SCAN's. The spectrum is of independent electrons on a finer mesh, with the empty bands raised by HSE06's shift. Tauc's line is fitted where α is 30,000 to 200,000 per cm, and no gap is given where it ends well below the cells' lowest transitions. The index is at 633 nm, from ε∞ in a finite field, with that spectrum's dispersion.", "check_against_measurements": {"summary": "Against measurements on dense films and bulk glasses of oxides and oxynitrides, this method's mean error, and its root-mean-square error in a change, were: density 1% low and 5% (45 cases); Young's modulus 18% low and 21% (29 cases); index 1% high and 3% (34 cases); dielectric constant κ 3% low and 37% (76 cases); Tauc gap 13% low and 23% (31 cases, and 1 with no value). Over amorphous materials of all sorts, they were 1% high and 2% for 50 bond lengths, and 1% high and 13% for 53 coordination numbers. No formation energy or thermal conductivity was compared.", "properties": {"density": {"bar": "met", "least_change_taken_as_resolved": "12%"}, "Young's modulus": {"bar": "missed, with an error in a change of 21% (23% among films), against a bar of 11% and 64% for predicting no change", "least_change_taken_as_resolved": "26%"}, "refractive index": {"bar": "missed, with an error in a change of 4.1% among films, against a bar of 3.5% and 19% for predicting no change", "least_change_taken_as_resolved": "7%"}, "dielectric constant κ": {"bar": "missed, with an error in a change of 37% (45% among films), against a bar of 15% and 90% for predicting no change", "least_change_taken_as_resolved": "57%"}, "Tauc gap": {"bar": "missed, with an error in a change of 23%, against a bar of 9% and 39% for predicting no change", "least_change_taken_as_resolved": "26%"}, "mean bond length": {"bar": "missed, with an error in a change of 2.7% among films, against a bar of 2% and 22% for predicting no change", "least_change_taken_as_resolved": "4%"}, "mean coordination number": {"bar": "missed, with an error in a change of 13% (15% among films), against a bar of 10% and 69% for predicting no change", "least_change_taken_as_resolved": "17%"}}}, "atoms_in_the_cell": {"Al": 16, "Hf": 21, "O": 66}, "density_g_per_cm3": 7.462, "youngs_modulus_gpa": 148.421, "mean_coordination": 5.811, "mean_bond_length_angstrom": 2.008, "formation_energy_ev_per_atom": -3.518, "bulk_modulus_gpa": 142.906, "shear_modulus_gpa": 55.928, "failures": [], "structure_from_the_learned_potential": {"cubic_cell_side_angstrom": 10.547, "positions_angstrom": {"Al": [[6.725, 7.849, 8.327], [1.367, 3.062, 9.874], [3.664, 0.995, 5.391], [2.996, 6.845, 2.852], [7.829, 8.856, 4.906], [0.617, 5.412, 1.381], [0.835, 0.934, 3.054], [4.936, 8.874, 6.185], [5.986, 0.3, 4.173], [9.237, 3.006, 0.956], [1.1, 6.218, 5.435], [2.945, 4.201, 4.631], [3.873, 4.749, 10.185], [7.331, 3.364, 4.682], [2.997, 2.916, 1.972], [5.442, 4.749, 2.55]], "Hf": [[8.983, 7.672, 10.35], [8.783, 2.456, 7.715], [6.678, 4.755, 9.605], [8.632, 6.523, 3.079], [9.576, 0.672, 5.216], [5.189, 2.95, 6.998], [3.012, 10.371, 8.37], [10.461, 4.03, 3.842], [6.425, 2.195, 1.349], [10.274, 8.233, 7.237], [0.591, 8.68, 3.619], [3.893, 6.051, 7.481], [0.758, 5.448, 8.458], [6.575, 0.121, 9.007], [7.929, 5.719, 6.539], [3.901, 10.479, 1.952], [5.985, 7.307, 1.089], [0.151, 0.219, 9.693], [2.896, 7.85, 10.37], [8.29, 10.267, 1.898], [1.615, 2.701, 6.916]], "O": [[10.431, 3.592, 7.979], [10.364, 10.261, 2.321], [0.142, 7.301, 9.215], [7.897, 0.092, 4.093], [2.098, 6.458, 1.343], [7.695, 7.078, 5.095], [8.589, 4.661, 4.584], [3.531, 8.357, 8.563], [6.068, 9.223, 4.873], [8.923, 0.737, 8.716], [7.748, 3.287, 0.021], [3.954, 3.894, 3.171], [2.237, 1.264, 2.158], [9.107, 8.465, 3.652], [2.577, 5.987, 4.325], [10.027, 6.094, 6.737], [4.941, 6.293, 10.208], [1.951, 6.336, 7.027], [10.292, 2.064, 3.816], [0.425, 4.636, 10.337], [9.004, 9.473, 6.16], [4.661, 0.336, 9.316], [7.673, 8.233, 1.735], [1.658, 1.477, 8.91], [4.097, 0.138, 3.879], [2.183, 3.906, 8.398], [8.023, 4.357, 8.133], [0.059, 6.189, 3.836], [6.267, 6.241, 7.831], [9.381, 9.587, 0.143], [5.458, 1.595, 5.376], [0.782, 8.019, 5.505], [4.412, 8.693, 0.977], [7.57, 6.241, 10.487], [8.274, 2.227, 5.719], [0.882, 10.459, 4.545], [8.439, 1.779, 1.98], [4.631, 6.417, 2.435], [2.539, 2.329, 4.95], [3.815, 4.369, 6.22], [9.955, 6.868, 1.407], [6.482, 4.216, 5.963], [3.601, 10.008, 6.375], [6.107, 0.227, 2.403], [3.494, 1.744, 7.165], [1.145, 4.286, 5.481], [4.481, 7.243, 6.125], [2.705, 5.989, 9.394], [7.123, 0.567, 0.271], [2.443, 8.561, 2.874], [0.026, 2.093, 0.183], [10.525, 1.522, 6.701], [5.411, 4.109, 0.786], [6.656, 1.977, 8.053], [2.022, 9.705, 10.361], [6.156, 9.249, 7.462], [6.502, 3.27, 3.137], [1.449, 3.986, 2.534], [6.902, 5.816, 2.436], [4.432, 1.778, 1.394], [8.45, 7.607, 8.067], [4.844, 4.194, 8.685], [0.795, 9.713, 8.038], [9.556, 4.433, 2.015], [6.81, 8.611, 9.888], [2.795, 3.516, 0.319]]}}, "structure_relaxed_by_dft": {"cubic_cell_side_angstrom": 10.523, "positions_angstrom": {"Al": [[6.704, 7.818, 8.312], [1.348, 3.064, 9.835], [3.646, 0.987, 5.373], [3.006, 6.844, 2.862], [7.81, 8.853, 4.903], [0.619, 5.408, 1.408], [0.816, 0.921, 3.032], [4.921, 8.84, 6.158], [5.968, 0.309, 4.155], [9.222, 3.01, 0.957], [1.087, 6.213, 5.425], [2.928, 4.192, 4.613], [3.85, 4.726, 10.145], [7.306, 3.359, 4.686], [2.989, 2.899, 1.962], [5.429, 4.725, 2.549]], "Hf": [[8.959, 7.644, 10.328], [8.769, 2.448, 7.721], [6.661, 4.735, 9.566], [8.596, 6.509, 3.091], [9.557, 0.667, 5.214], [5.167, 2.944, 6.975], [3.013, 10.346, 8.348], [10.427, 4.01, 3.851], [6.406, 2.186, 1.335], [10.262, 8.22, 7.207], [0.58, 8.628, 3.55], [3.878, 6.053, 7.467], [0.751, 5.444, 8.446], [6.588, 0.114, 8.971], [7.907, 5.72, 6.53], [3.877, 10.444, 1.935], [5.976, 7.278, 1.094], [0.173, 0.21, 9.707], [2.921, 7.814, 10.352], [8.256, 10.238, 1.886], [1.621, 2.698, 6.907]], "O": [[10.433, 3.558, 8.039], [10.362, 10.215, 2.263], [0.134, 7.294, 9.188], [7.877, 0.113, 4.092], [2.099, 6.456, 1.358], [7.685, 7.073, 5.074], [8.565, 4.658, 4.583], [3.536, 8.321, 8.529], [6.053, 9.206, 4.857], [8.907, 0.723, 8.705], [7.745, 3.271, 0.001], [3.945, 3.877, 3.161], [2.225, 1.259, 2.152], [9.073, 8.476, 3.645], [2.558, 5.976, 4.316], [10.018, 6.069, 6.711], [4.896, 6.293, 10.187], [1.935, 6.355, 7.014], [10.251, 2.052, 3.793], [0.422, 4.644, 10.334], [8.967, 9.459, 6.176], [4.667, 0.334, 9.282], [7.66, 8.2, 1.732], [1.666, 1.473, 8.894], [4.09, 0.15, 3.864], [2.2, 3.914, 8.377], [8.028, 4.363, 8.104], [0.059, 6.184, 3.815], [6.224, 6.214, 7.829], [9.344, 9.556, 0.126], [5.45, 1.592, 5.37], [0.758, 8.011, 5.463], [4.43, 8.677, 0.971], [7.541, 6.217, 10.46], [8.26, 2.238, 5.721], [0.844, 10.413, 4.509], [8.424, 1.767, 1.959], [4.628, 6.397, 2.445], [2.524, 2.327, 4.937], [3.789, 4.356, 6.205], [9.943, 6.876, 1.424], [6.45, 4.218, 5.953], [3.591, 9.976, 6.357], [6.099, 0.224, 2.39], [3.48, 1.725, 7.147], [1.131, 4.284, 5.482], [4.482, 7.204, 6.079], [2.682, 5.979, 9.376], [7.099, 0.556, 0.265], [2.473, 8.566, 2.86], [0.035, 2.09, 0.193], [10.497, 1.536, 6.691], [5.404, 4.103, 0.774], [6.645, 1.992, 8.047], [2.047, 9.686, 10.353], [6.138, 9.214, 7.439], [6.488, 3.247, 3.135], [1.446, 3.983, 2.54], [6.889, 5.784, 2.427], [4.416, 1.776, 1.382], [8.419, 7.54, 8.018], [4.828, 4.18, 8.66], [0.801, 9.695, 8.028], [9.53, 4.434, 2.024], [6.825, 8.586, 9.86], [2.776, 3.511, 0.318]]}}, "run_times": ["melt and quench on the learned potential PET-MAD-S 1.6, 6 runs (100 to 103 atoms): 4,019 to 4,903 s each on 4 vCPUs (Intel Xeon).", "r²SCAN+rVV10 relaxation in VASP, 6 runs (100 to 103 atoms): 232 to 485 s each on 16 vCPUs (AMD EPYC, Intel Xeon).", "r²SCAN response to a field in VASP, 4 runs (100 to 103 atoms): 766 to 1,653 s each on 16 vCPUs (AMD EPYC, Intel Xeon).", "r²SCAN+rVV10 force constants in VASP, 4 runs (100 to 103 atoms): 515 to 827 s each on 16 vCPUs (AMD EPYC, Intel Xeon).", "r²SCAN+rVV10 elastic constants in VASP, 6 runs (100 to 103 atoms): 650 to 1,843 s each on 16 vCPUs (AMD EPYC, Intel Xeon).", "HSE06 levels in VASP, 4 runs (100 to 103 atoms): 132 to 432 s each on 16 vCPUs (AMD EPYC, Intel Xeon).", "r²SCAN optical spectrum in VASP, 4 runs (100 to 103 atoms): 606 to 809 s each on 16 vCPUs (AMD EPYC)."]}